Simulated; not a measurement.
{"formula": "Cr2(PO4)3", "space_group": "R-3c", "property": "lattice thermal conductivity", "of": {"temperature_K": 600}, "method": {"name": "the phonons' Boltzmann equation with three-phonon, four-phonon and isotope scattering but none by electrons or spins, and wave-like tunnelling between branches, on forces from r²SCAN+U", "program": "The DFT code, phono3py 4.13 and FourPhonon 1.3, with our own scripts for the force constants", "known_error": "In our tests near 300 K, some in PBEsol, crystals that were too anharmonic for this method or had imaginary modes came out at 0.3 to 4 times the measured value."}, "notes": ["The crystal is taken as perfectly ordered, and any mixing of its elements on one kind of site, as in a solid solution, would usually lower the conductivity, and greatly if their masses differ widely.", "The forces are those of the ferromagnetic state that was calculated, at 0 K. Heat that the spins carry is left out, and so is their scattering of phonons. That scattering would lower the lattice's part, above all where the spins are disordered. In r²SCAN+U the crystal has no gap, or one of under 0.1 eV. Heat that electrons carry, which is most of a good metal's, is left out, and so is their scattering of phonons. In our test, InAs, InSb and black phosphorus, whose calculated gaps are under 0.1 eV, came within 13% of their measured conductivities. Cu, TiC and θ-TaN came within 15% of the lattice's part in published calculations that have that scattering, but W was 4 times as high. Al was about 2 to 3.5 times as high as published even without it. TiN, HfN, TaC and NbC, which were checked for their high values, were 4 to 9 times as high as published lattice parts.", "An element's sites are numbered in the order in which the structure lists them.", "The supercells' electrons are smeared by 0.2 eV, which weakens any anomaly that comes from the Fermi surface.", "Wavevectors q are in the reciprocal axes of the conventional cell.", "The remaining notes are on the crystal's structure and ground state.", "r²SCAN+U can choose the wrong magnetic order, or give one to a crystal that really has none."], "caution": "Some of these results are doubtful; see the notes after them.", "structure": {"cell": {"a": 8.418, "c": 20.819}, "sites": [["Cr", "12c", 0, 0, 0.1386], ["P", "18e", 0.2846, 0, 0.25], ["O", "36f", 0.0173, 0.1932, 0.1895], ["O", "36f", 0.0251, 0.1898, 0.9145]], "relaxed_in": "r²SCAN+U (U = 1 eV on Cr)", "starting_structure": "a calculated one from the Alexandria database"}, "values": {"conductivity_W_per_m_K": null}, "ground_state": {"method": "r²SCAN+U", "program": "dft", "energy_above_hull_meV_per_atom": 81, "magnetic_order": "ferromagnetic"}, "notes_on_the_results": {"notes": ["The conductivity isn't settled, since at 600 K the calculated widths of its phonons are on average 24.2% of their frequencies, counting none as over 100%, and we trust this perturbation theory only up to 8%. Without four-phonon scattering, whose calculated rates are unsure once they are so high, the mean width would be 14.8%. The fitted force constants give no imaginary phonon.", "The solution itself came to 1.47 W/(m K), as a mean over directions. That and the figures below may be far off, and count as no values. In our tests, crystals that were too anharmonic mostly came out at 0.4 to 0.9 times their measured conductivities, but CuI at 4 times. The force constants were fitted to the forces in 44 randomly displaced supercells, without the long-range forces of Born charges, which need a gap.", "By direction, the solution came to 1.44 W/(m K) in the plane of a and b, and 1.52 along c.", "The heat capacity is 2.88 MJ/(m³ K). In displacements as large as classical thermal motion's, the cubic forces are 24% of the harmonic ones. The strongest bonds set that figure, which says little of a loosely held atom. Over all the modes, most of which carry little heat, the phonons' widths are on average 24.2% of their frequencies, and would be 14.8% without four-phonon scattering. Four-phonon collisions make 32% of the scattering of those that carry the heat.", "Half of the heat is carried by phonons below 174 cm⁻¹, and nine tenths below 492, in a spectrum that reaches 1051 and whose widest gap runs from 626 to 911. Half is carried by free paths of over 0.29 nm, in modes that hold 6.0% of the heat capacity. Half is carried by phonons that are faster than 2.2 km/s, and half by those that live longer than 0.16 ps. These medians follow whichever modes still carry the heat, so more scattering can raise them.", "By frequency, in steps of 100 cm⁻¹ from zero, the shares of the heat are 34, 21, 19, 9, 8 and 6%, with 2% above 600. By branch, counted from the lowest at each wavevector, the first 6 carry 2, 3, 4, 6, 1 and 15%, and the other 96 together 69%.", "These are the 8 modes with the largest shares of the heat on this mesh of 225 wavevectors, each with its number of equivalent wavevectors, its frequency, speed and lifetime, and their joint share: branch 6 at q = (1/5, 0, 0), ×6, 73 cm⁻¹, 6.7 km/s, 0.46 ps, 5.4%; branch 6 at q = (0, 1/5, 1/3), ×6, 80 cm⁻¹, 6.5 km/s, 0.53 ps, 4.7%; branch 4 at q = (0, 1/5, 1/3), ×6, 43 cm⁻¹, 3.6 km/s, 1.1 ps, 3.0%; branch 6 at q = (1/5, 0, 1/3), ×6, 70 cm⁻¹, 4.5 km/s, 0.64 ps, 2.7%; branch 3 at q = (1/5, 0, 0), ×6, 40 cm⁻¹, 4.4 km/s, 0.28 ps, 1.4%; branch 4 at q = (0, 1/5, 2/3), ×6, 56 cm⁻¹, 3.3 km/s, 0.57 ps, 1.0%; branch 2 at q = (0, 1/5, 1/3), ×6, 35 cm⁻¹, 3.9 km/s, 0.23 ps, 0.8%; branch 27 at q = (0, 1/5, 1/3), ×6, 240 cm⁻¹, 4.3 km/s, 0.30 ps, 0.8%. The modes nearest Γ also stand for the longer waves that the mesh misses, so their shares, and those of the lowest frequencies, depend on the mesh. The four-phonon rates are sampled at random, so the lifetime and share of a mode that is scattered mostly that way can be far off.", "It would be 11% higher without four-phonon scattering, the same with one isotope of each element, and the same by relaxation times, which treat every collision as resisting the flow. Tunnelling between modes gives 86% of it, or 1.3 W/(m K), which is left out of the shares of the heat above. In grains of 100 nm, whose walls scatter every phonon, it is 1.46 W/(m K), or 99% as much. That includes 1.3 W/(m K) of tunnelling, which was calculated again with the walls' scattering added to the modes' widths. Of the heat in those grains, tunnelling aside, half is carried below 174 cm⁻¹ and nine tenths below 492, and the lowest three branches carry 9%. With tunnelling, the conductivity within such a grain is 1.44 W/(m K) along a, 1.44 along b and 1.51 along c. Tunnelling isn't calculated again for the mean values without four-phonon scattering and with one isotope of each element, but is held at 1.3 W/(m K).", "By the fitted force constants, the lowest optical mode at Γ is 18 cm⁻¹, with 88% of its kinetic energy on O (72% on O1 and 16% on O2); and the lowest mode of the waves that double the cell, at q = (1/2, 0, 1/2), is 21 cm⁻¹, with 81% of its kinetic energy on O (50% on O1 and 31% on O2) and 14% on P. Under 40 cm⁻¹ the fit can be off by tens of cm⁻¹, and can hide a weak instability. A mode can be low because its atoms are heavy, so these shares needn't show which atom is held most loosely.", "At 600 K its phonons are strongly damped. Heat then also shifts their frequencies, which is left out, and can change the value by a third or more.", "In its harmonic spectrum, by frozen waves, a mode at Γ or on the zone's boundary is too soft, beside the calculation's noise, to be sure of its frequency or that it's real.", "The remaining notes are on the crystal's structure and ground state.", "A distortion to a lower symmetry shifts atoms by up to 0.01 Å, which is averaged out in the structure that is given.", "The crystal comes out as a metal with its U, which suits insulators: a U favours moments, and an order of charges or orbitals that would open a gap can be missed."]}, "run_times": {"this_property": ["Drawing of randomly displaced supercells: 3 s on 4 vCPUs (AMD EPYC).", "r²SCAN+U single point, 48 runs (spin-polarised): from 80 s (102 atoms, 12 k-points) to 12 min (170 atoms, 9 k-points) on 16 vCPUs, summing to 3.0 h.", "phono3py and FourPhonon, phonon Boltzmann transport with three-phonon scattering and randomly sampled four-phonon processes, after a fit of force constants to given forces (34 atoms, 225 three-phonon q-points): 6.8 min on 16 vCPUs (AMD EPYC).", "Together these used 50 vCPU-hours."]}}